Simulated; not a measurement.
{"formula": "ScPd2Pb", "space_group": "Fm-3m", "property": "surface energy and work function", "of": {"face": "(1 0 0)", "terminations": ["ScPb, with 2 Pd at 1.66 Å beneath it as cut", "2 Pd, with ScPb at 1.66 Å beneath it as cut"]}, "method": {"name": "r²SCAN on a slab", "program": "dft", "known_error": "In our r²SCAN tests, work functions were 0.2 eV too low on average and up to 0.7 (37 faces of 16 crystals), and five elements' mean surface energies within 21% of measurement; compounds' are untested."}, "notes": ["The surface stress is rough: in our test on one face of a metal, it went from 0.8 to 1.9 N/m with the mesh and the thickness.", "The cut breaks 18.2 Pd–Pb (2.87 Å), 18.2 Sc–Pd (2.87 Å), 9.1 Pd–Pd (3.32 Å) and 9.1 Sc–Pb (3.32 Å) bonds per nm², for the two new faces together.", "The slab's two sides differ, so its energy and stress are their means, and any pair of numbers is in the order of the terminations.", "The slab is bare and stoichiometric. A learned potential (PET-OMat) chose its cut and starting positions, from which r²SCAN relaxed it, with its middle held. A reconstruction may have been missed, and no other thickness was tried.", "The values leave out spin–orbit coupling."], "structure": {"cell": {"a": 6.638}, "sites": [["Sc", "4a", 0, 0, 0], ["Pd", "8c", 0.25, 0.25, 0.25], ["Pb", "4b", 0.5, 0.5, 0.5]], "relaxed_in": "r²SCAN", "starting_structure": "a calculated one from the Materials Cloud three-dimensional crystals database, as copied in the data set Massive Atomic Diversity", "slab": {"atoms": 20, "thickness_A": 16.6, "surface_cell": {"a": 4.69, "b": 4.69, "gamma": 90.0}}}, "values": {"mean_surface_energy_J_per_m2": 1.26, "work_function_eV": [3.52, 4.51], "mean_tensile_surface_stress_averaged_over_directions_N_per_m": 1.6, "outer_atoms_move_out_from_slab_middle_A": [{"Sc": -0.16, "Pb": 0.14}, {"Pd": -0.2}]}, "ground_state": {"method": "r²SCAN", "program": "dft", "energy_above_hull_meV_per_atom": 9, "magnetic_order": "none"}, "notes_on_the_results": {"notes": ["Another cut of this face gives 1.27 J/m²."]}, "run_times": {"this_property": ["The learned potential PET-OMat, first guess at the structure, which DFT may not use (4 atoms): 8 s on 4 vCPUs (AMD EPYC).", "The learned potential PET-OMat, screening and relaxations of candidate slabs, 3 runs (at most 112 atoms): from 27 s (1 face) to 1.8 min (8 faces) on 16 vCPUs (AMD EPYC), summing to 2.7 min.", "r²SCAN relaxation in a fixed cell, 5 runs (cell with vacuum): from 12 s (16 atoms, 64 k-points, 5 steps) to 64 s (40 atoms, 36 k-points, 5 steps) on 16 vCPUs (AMD EPYC), summing to 3.0 min.", "r²SCAN single point, 6 runs: from 18 s (16 atoms, 144 k-points, cell with vacuum) to 58 s (40 atoms, 81 k-points, cell with vacuum) on 16 vCPUs (AMD EPYC), summing to 3.6 min.", "r²SCAN single point, 4 runs: from 25 s (4 atoms, 2,448 k-points) to 55 s (8 atoms, 1,620 k-points) on 4 vCPUs (AMD EPYC), summing to 2.7 min.", "Together these used 2.7 vCPU-hours.", "These runs were for 5 cuts of its faces together."]}}